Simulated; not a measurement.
{"formula": "C8H24Br3N4O4Pd", "space_group": "C2", "property": "electric field gradients and quadrupole couplings", "method": {"name": "r²SCAN+rVV10", "program": "dft", "known_error": "In our tests on 74 crystals, 83 quadrupole couplings of various elements lay typically 10% from the measured ones, and within 25% four times in five, though small ones can be far off."}, "notes": ["The gradients are for atoms at rest. Vzz is the tensor's principal value of largest size. A coupling is the size of eQVzz/h, for the isotope's tabulated quadrupole moment Q (Stone, IAEA, INDC(NDS)-0833, 2021). A site's number counts its element's sites in the structure's order.", "Our tests had no ²H, and no ¹⁴N in a molecule. Where water or a CH₃, NH₃ or NH₄ group turns, a measured coupling is an average, and can be far smaller."], "caution": "Some of these results are doubtful; see the notes after them.", "structure": {"cell": {"a": 21.85, "b": 5.157, "c": 7.386, "beta": 99.66}, "sites": [["N", "4c", 0.0707, 0, 0.8475], ["N", "4c", 0.0726, 0.9992, 0.2176], ["H", "4c", 0.0635, 0.1341, 0.7432], ["H", "4c", 0.0658, 0.8671, 0.3164], ["H", "4c", 0.072, 0.8204, 0.7883], ["H", "4c", 0.0753, 0.1796, 0.2776], ["H", "4c", 0.1322, 0.7213, 0.1374], ["H", "4c", 0.1346, 0.2689, 0.9819], ["H", "4c", 0.1626, 0.624, 0.7593], ["H", "4c", 0.1801, 0.041, 0.7361], ["H", "4c", 0.1842, 0.9212, 0.427], ["H", "4c", 0.1703, 0.3497, 0.392], ["H", "4c", 0.2287, 0.0317, 0.9529], ["H", "4c", 0.2296, 0.9294, 0.2508], ["Pd", "2a", 0, 1.0001, 0], ["C", "4c", 0.1315, 0.0581, 0.9665], ["C", "4c", 0.1318, 0.9322, 0.153], ["C", "4c", 0.1849, 0.9613, 0.8754], ["C", "4c", 0.1882, 1.0097, 0.2945], ["O", "4c", 0.1869, 0.6865, 0.8739], ["O", "4c", 0.1966, 0.2817, 0.3091], ["Br", "2a", 0, 0.4999, 0], ["Br", "4c", 0.0877, 0.4935, 0.5325]], "relaxed_in": "r²SCAN+rVV10", "starting_structure": "a measured one from the Crystallography Open Database"}, "values": {"sites": {"N1": {"Vzz_1e21_V_per_m2": -2.76, "asymmetry": 0.75, "isotope": "14N", "quadrupole_coupling_size_MHz": 1.36, "highest_NQR_line_MHz": 1.28}, "N2": {"Vzz_1e21_V_per_m2": -2.67, "asymmetry": 0.84, "isotope": "14N", "quadrupole_coupling_size_MHz": 1.32, "highest_NQR_line_MHz": 1.27}, "H1": {"Vzz_1e21_V_per_m2": 3.06, "asymmetry": 0.07, "isotope": "2H", "quadrupole_coupling_size_MHz": 0.212, "highest_NQR_line_MHz": 0.162}, "H2": {"Vzz_1e21_V_per_m2": 3.05, "asymmetry": 0.07, "isotope": "2H", "quadrupole_coupling_size_MHz": 0.211, "highest_NQR_line_MHz": 0.162}, "H3": {"Vzz_1e21_V_per_m2": 3.1, "asymmetry": 0.06, "isotope": "2H", "quadrupole_coupling_size_MHz": 0.214, "highest_NQR_line_MHz": 0.164}, "H4": {"Vzz_1e21_V_per_m2": 3.04, "asymmetry": 0.06, "isotope": "2H", "quadrupole_coupling_size_MHz": 0.21, "highest_NQR_line_MHz": 0.161}, "H5": {"Vzz_1e21_V_per_m2": 2.59, "asymmetry": 0.04, "isotope": "2H", "quadrupole_coupling_size_MHz": 0.179, "highest_NQR_line_MHz": 0.136}, "H6": {"Vzz_1e21_V_per_m2": 2.58, "asymmetry": 0.04, "isotope": "2H", "quadrupole_coupling_size_MHz": 0.179, "highest_NQR_line_MHz": 0.136}, "H7": {"Vzz_1e21_V_per_m2": 3.68, "asymmetry": 0.16, "isotope": "2H", "quadrupole_coupling_size_MHz": 0.254, "highest_NQR_line_MHz": 0.201}, "H8": {"Vzz_1e21_V_per_m2": 2.66, "asymmetry": 0.07, "isotope": "2H", "quadrupole_coupling_size_MHz": 0.184, "highest_NQR_line_MHz": 0.141}, "H9": {"Vzz_1e21_V_per_m2": 2.63, "asymmetry": 0.07, "isotope": "2H", "quadrupole_coupling_size_MHz": 0.182, "highest_NQR_line_MHz": 0.14}, "H10": {"Vzz_1e21_V_per_m2": 3.8, "asymmetry": 0.15, "isotope": "2H", "quadrupole_coupling_size_MHz": 0.263, "highest_NQR_line_MHz": 0.207}, "H11": {"Vzz_1e21_V_per_m2": 2.54, "asymmetry": 0.07, "isotope": "2H", "quadrupole_coupling_size_MHz": 0.176, "highest_NQR_line_MHz": 0.135}, "H12": {"Vzz_1e21_V_per_m2": 2.7, "asymmetry": 0.05, "isotope": "2H", "quadrupole_coupling_size_MHz": 0.186, "highest_NQR_line_MHz": 0.142}, "Pd": {"Vzz_1e21_V_per_m2": null}, "C1": {"Vzz_1e21_V_per_m2": 3.49, "asymmetry": 0.26}, "C2": {"Vzz_1e21_V_per_m2": 3.41, "asymmetry": 0.27}, "C3": {"Vzz_1e21_V_per_m2": 3.61, "asymmetry": 0.53}, "C4": {"Vzz_1e21_V_per_m2": 3.41, "asymmetry": 0.47}, "O1": {"Vzz_1e21_V_per_m2": -16.4, "asymmetry": 0.98, "isotope": "17O", "quadrupole_coupling_size_MHz": 10.2, "highest_NQR_line_MHz": 2.7}, "O2": {"Vzz_1e21_V_per_m2": -16.6, "asymmetry": 0.98, "isotope": "17O", "quadrupole_coupling_size_MHz": 10.3, "highest_NQR_line_MHz": 2.73}, "Br1": {"Vzz_1e21_V_per_m2": 53.9, "asymmetry": 0.04, "Vzz_axis": "along b (towards a neighbouring Pd)", "isotope": "79Br", "quadrupole_coupling_size_MHz": 402, "highest_NQR_line_MHz": 201}, "Br2": {"Vzz_1e21_V_per_m2": -3.54, "asymmetry": 1.0, "isotope": "79Br", "quadrupole_coupling_size_MHz": 26.4, "highest_NQR_line_MHz": 15.2}}}, "ground_state": {"method": "r²SCAN+rVV10", "program": "dft", "energy_above_hull_meV_per_atom": 160, "magnetic_order": "none"}, "notes_on_the_results": {"notes": ["In 10²¹ V/m², Vzz comes out as +1.04 (asymmetry 0.88) at Pd. That isn't given as a value, since it's what is left of large parts that cancel, on which our codes have disagreed.", "By Löwdin's projections, Br1's p orbital along the axis of Vzz holds 1.52 electrons, and the two across it 1.96 each on average; Br2's p orbital along the axis of Vzz holds 1.89 electrons, and the two across it 1.87 each on average. These counts move charge from anions to cations, so they compare only between sites with like neighbours, and to about 0.03 electron. In our tests such counts followed large changes of a gradient, but not always those of about 10%.", "At N1, N2, H1, H2, H3, H4, H5, H6, H7, H8, H9, H10, H11, H12, C1, C2, C3, C4, O1 and O2, a coarser mesh of k-points may change the gradient by up to a quarter, or by 0.04 × 10²¹ V/m² where it is small.", "Where the asymmetry is near 1, Vzz's sign and axis say little.", "The remaining notes are on the crystal's structure and ground state.", "The ground state's Fermi level lies about 1.7 eV below a gap of about 2.5 eV, with 3 holes between them for every 44 atoms."]}, "run_times": {"this_property": ["r²SCAN+rVV10 single point with electric field gradients, 2 runs (44 atoms): 32 s (240 k-points) and 38 s (144 k-points) on 16 vCPUs (AMD EPYC).", "r²SCAN+rVV10 single point (44 atoms, 240 k-points): 59 s on 16 vCPUs (AMD EPYC).", "Together these used 34 vCPU-minutes."]}}